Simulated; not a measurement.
{"formula": "TlInTe2", "space_group": "I4/mcm", "property": "the gap's shift by zero-point motion and by warming, and its slope", "method": {"name": "the gap with temperature, starting from the crystal as relaxed in r²SCAN+rVV10", "program": "VASP 6.6.1; our DFT code; the learned potential PET-OMAD; the learned potential PET-MAD; the learned potential PET-OMat", "settings": {"functional": "r2SCAN"}, "run_in": "r²SCAN", "in_general": "Second-order perturbation theory (Allen, Heine and Cardona, non-adiabatic) shifts the ground state's band edges by PBEsol's or r²SCAN's harmonic phonons, corrected for long polar waves. Thermal expansion comes from a learned potential, which relaxes the crystal itself, and its effect from the ground state's method. Anharmonicity, spin–orbit coupling and excitons are omitted. PBE's zero-point shifts mostly lie within 25% of measured ones (Miglio and others, 2020), and slopes are usually too gentle. A run that names no functional takes r²SCAN where the tool allows that for the crystal, and otherwise PBEsol. In our tests on 15 crystals, r²SCAN's zero-point shifts were 40% over measured ones at the median. PBEsol's shifts are ABINIT's or Quantum ESPRESSO 7.5's, with our own pseudopotentials. r²SCAN's are VASP's, from displaced supercells. Our scripts join the sums and work out α, the expansion, supercells' force constants and, outside ABINIT, the longest waves.", "caveats": ["Its expansion is a learned potential's. Such potentials' expansions are typically 10 to 20% off measurement, and they often err on which axis expands more."]}, "values": {"zero-point_shift_of_the_gap_with_r²SCAN's_phonons_in_meV": null, "shift_of_the_gap_at_300_K_from_the_static_crystal's_with_r²SCAN's_phonons_in_meV": null, "change_of_the_gap_with_temperature_near_300_K_with_r²SCAN's_phonons_in_meV/K": null, "change_of_the_gap_with_temperature_near_300_K_at_a_fixed_lattice_with_r²SCAN's_phonons_in_meV/K": -0.377, "zero-point_shift_of_the_gap_at_a_fixed_lattice_with_r²SCAN's_phonons_in_meV": -44, "shift_of_the_gap_at_300_K_at_a_fixed_lattice_with_r²SCAN's_phonons_in_meV": -140, "band_gap_at_300_K_with_r²SCAN's_phonons_in_eV": null, "Fröhlich_coupling_α_of_the_more_strongly_coupled_carrier_with_r²SCAN's_phonons": 1.5}, "structure": {"cell": {"a": 8.525, "c": 7.22}, "sites": [["Tl", "4a", 0, 0, 0.25], ["In", "4b", 0, 0.5, 0.25], ["Te", "8h", 0.1803, 0.6803, 0]], "relaxed_in": "r²SCAN+rVV10", "starting_structure": "a measured one from the Crystallography Open Database"}, "notes_on_the_results": {"notes": ["The gap with temperature, by the non-adiabatic theory of Allen, Heine and Cardona in VASP, with r²SCAN's electrons and harmonic phonons in the ground state's own cell. Between the ground state's band edges this calculation has a gap of 0.74 eV.", "At a fixed lattice, zero-point motion moves the valence edge (at the zone-boundary point k = (1, 0, 0)) by +20 meV and the conduction edge (at a point near k = (0.5, 0.5, 0.26)) by −23, and so the gap by −44. At 300 K these are +73, −67 and −140 meV.", "For comparison, the long-range field of polar phonons alone would bind a hole by 14 meV (α = 1.5, with ⟨√m⟩² = 0.43 electron masses), and an electron by 9 meV (α = 0.95, with ⟨√m⟩² = 0.19 electron masses). That is Fröhlich's αħω, with ε∞ = 11.2, ε₀ = 30.5 and a mean polar phonon of 9 meV. The Born charges and ε∞ are by perturbation theory in our DFT code, with r²SCAN.", "The phonons' mean energy is 10 meV. The atoms' root mean square displacements along one axis at 0 and 300 K are, in pm: In 4.4 and 13.5; Te 4.3 and 12.9; Tl 5.1 and 20.3.", "The thermal expansion is by the quasi-harmonic approximation to first order, in the learned potential PET-OMAD, on a structure that the potential relaxed and DFT didn't. Put on the ground state's own cell, it changes the volume by +0.34% at 0 K and +2.88% at 300 K, by which temperature it has changed a by +1.09% and c by +0.68%. In r²SCAN+rVV10 that moves the gap by +12 and +131 meV, with a slope of +0.410 meV/K near 300 K. Such potentials' expansions are typically 10 to 20% off measurement, and they often err on which axis expands more. A check by a second learned potential gave no usable result.", "At a fixed lattice, the gap changes by −0.377 meV/K near 300 K. With the expansion's +12 and +131 meV, its shifts at 0 and 300 K would be −31 and −9 meV, with a slope of +0.034 meV/K, but those totals count as no value.", "The phonons were calculated in one supercell, of 64 atoms and with one wave vector for its electrons, and interpolated to a mesh of 12×12×12, with a correction for longer polar waves. Halving that mesh moves the shifts at 0 and 300 K by 28 and 20 meV, and the slope by 0.03 meV/K. The sum's broadening, of 20 meV, makes the polar phonons' part of the slope a tenth or two too steep. The conduction edge's shift was taken 0.07 Å⁻¹ from it, at the nearest point that the sums' meshes hold, which makes it less sure. Tl moves so far that anharmonicity, which is left out, probably matters at 300 K. Spin–orbit coupling is left out, which with Te and Tl can change an edge and its shift."]}, "run_times": {"this_calculation": ["Our DFT code, r²SCAN single point (8 atoms, 5×5×5 k-mesh): 9 s on 4 vCPUs (Intel Xeon).", "Our DFT code, r²SCAN DFPT permittivity and Born charges with their ground state (8 atoms, 5×5×5 k-mesh, 6×6×6 k-mesh for the field's response in a reduced basis): 2.6 min on 16 vCPUs (Intel Xeon).", "The learned potential PET-OMAD, relaxation, and quasi-harmonic phonons in supercells (8-atom unit cell): 1.9 min on 4 vCPUs (AMD EPYC).", "Our DFT code, r²SCAN+rVV10 single point, 4 runs (8 atoms, 144 k-points): 11 to 26 s each on 4 vCPUs, summing to 89 s.", "Our DFT code, r²SCAN+rVV10 single point with band energies, 6 runs (8 atoms): from 16 s (5×5×5 k-mesh, bands at 9 k-points) to 26 s (5×5×5 k-mesh, bands at 16 k-points) on 4 vCPUs (Intel Xeon), summing to 2.2 min.", "The learned potential PET-MAD, relaxation, and quasi-harmonic phonons in supercells (8-atom unit cell): 2.3 min on 4 vCPUs (AMD EPYC).", "The learned potential PET-OMat, relaxation, and quasi-harmonic phonons in supercells (8-atom unit cell): 1.9 min on 4 vCPUs (AMD EPYC)."]}}